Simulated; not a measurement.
{"formula": "CsAu3S2", "space_group": "P-3m1", "property": "Seebeck coefficient against doping and temperature", "of": {"carriers": "electrons"}, "method": {"name": "Boltzmann equation at a constant relaxation time, on HSE06's bands with spin–orbit coupling, as our own script fitted them to its levels and r²SCAN's", "program": "The DFT code and BoltzTraP2 26.3.1", "known_error": "In our only tests with gaps over 1 eV in r²SCAN, on three oxides and TiCoSb, whose gaps reach 2.2 eV, it fell short of all 14 measured coefficients, typically by a third."}, "notes": ["BoltzTraP2 interpolated the bands from 183 k-points that symmetry leaves distinct, and misses further points near the edges by about 3 meV.", "Each mass is that of one parabolic band with as many electrons and the same conductivity or Seebeck coefficient.", "The values without an axis are for grains of all orientations side by side.", "While one sign of carrier conducts, the coefficient depends on how the relaxation time changes with energy, and not on its length. The second set of values has scattering in proportion to the density of states, which in doped crystals missed measurements by more, nearly always falling short, and sometimes had the wrong sign.", "Doping only moves the Fermi level in the static crystal's bands, which is crude at 10²¹ per cm³. Phonon drag and polarons are left out, and whether the crystal can be so doped or so heated isn't calculated.", "The remaining notes are on the crystal's structure and ground state.", "The gap in r²SCAN+rVV10 is typically 20 to 30% too narrow, by our tests.", "With spin–orbit coupling a gap in r²SCAN+rVV10 is usually too narrow, so it needn't be nearer the real one than the gap without."], "caution": "Some of these results are doubtful; see the notes after them.", "values": {"net_doping_per_cm3": [1e+18, 1e+19, 1e+20, 1e+21], "seebeck_coefficient_microvolt_per_K": {"300 K": [-420, -247, -123, -55], "600 K": [-584, -390, -218, -96], "900 K": [-667, -470, -282, -125]}, "seebeck_coefficient_with_scattering_by_density_of_states_microvolt_per_K": {"300 K": [-297, -120, -45, -11], "600 K": [-437, -246, -100, -34], "900 K": [-528, -333, -159, -58]}, "seebeck_coefficient_by_axis_microvolt_per_K": {"a": {"300 K": [-417, -243, -123, -56], "600 K": [-583, -389, -218, -98], "900 K": [-668, -472, -284, -127]}, "c": {"300 K": [-432, -258, -125, -50], "600 K": [-586, -391, -215, -89], "900 K": [-663, -466, -277, -119]}}, "conductivity_over_relaxation_time_1e18_per_ohm_m_s": {"300 K": [0.082, 0.8, 7.2, 57], "600 K": [0.071, 0.7, 6.7, 55], "900 K": [0.062, 0.62, 6.0, 51]}, "conductivity_over_relaxation_time_by_axis_1e18_per_ohm_m_s": {"a": {"300 K": [0.096, 0.92, 8.2, 65], "600 K": [0.081, 0.8, 7.6, 63], "900 K": [0.071, 0.71, 6.9, 59]}, "c": {"300 K": [0.055, 0.55, 5.4, 40], "600 K": [0.051, 0.51, 4.9, 38], "900 K": [0.044, 0.44, 4.3, 35]}}, "fermi_level_above_the_conduction_band_bottom_eV": {"300 K": [-0.05, 0.02, 0.12, 0.31], "600 K": [-0.18, -0.06, 0.08, 0.3], "900 K": [-0.35, -0.17, 0.02, 0.27]}, "conductivity_mass_in_electron_masses": {"300 K": [0.34, 0.35, 0.39, 0.49], "600 K": [0.4, 0.4, 0.42, 0.52], "900 K": [0.45, 0.45, 0.47, 0.55]}, "seebeck_mass_in_electron_masses": {"300 K": [0.57, 0.66, 1.0, 1.8], "600 K": [1.0, 1.0, 1.2, 1.7], "900 K": [1.3, 1.3, 1.4, 1.6]}, "highest_power_factor_over_relaxation_time_1e10_W_per_m_K2_s": {"300 K": 17, "600 K": 51, "900 K": 82}, "doping_at_that_power_factor_per_cm3": {"300 K": 1e+21, "600 K": 9e+20, "900 K": 8e+20}, "seebeck_coefficient_at_that_power_factor_microvolt_per_K": {"300 K": -55, "600 K": -103, "900 K": -140}, "with_a_coefficient_of_at_least_100_microvolt_per_K": {"highest_power_factor_over_relaxation_time_1e10_W_per_m_K2_s": {"300 K": 12}, "doping_at_that_power_factor_per_cm3": {"300 K": 2e+20}, "seebeck_coefficient_at_that_power_factor_microvolt_per_K": {"300 K": -100}}, "gap_of_these_bands_eV": 2.41}, "structure": {"cell": {"a": 6.218, "c": 4.984}, "sites": [["Cs", "1a", 0, 0, 0], ["Au", "3f", 0.5, 0, 0.5], ["S", "2d", "1/3", "2/3", 0.2021]], "relaxed_in": "r²SCAN+rVV10", "starting_structure": "a measured one from the Crystallography Open Database"}, "ground_state": {"method": "r²SCAN+rVV10", "program": "dft", "energy_above_hull_meV_per_atom": 0, "magnetic_order": "none"}, "notes_on_the_results": {"notes": ["The bands are r²SCAN's, corrected by a fit to HSE06's own levels at 62 k-points. Near the edges the fit misses a point that is left out of it by about 12 meV, on average.", "The bands have a gap of 2.41 eV, against a gap of 1.94 eV in r²SCAN with spin–orbit coupling.", "Within 0.3 eV of their bottom, the conduction bands have minima at A (one valley), at M (3 valleys, 0.07 eV higher), at Γ (one valley, 0.16 eV higher) and at A (one valley, 0.26 eV higher). Valleys with a barrier of under 15 meV between them count as one.", "The highest power factor is sought among the dopings of 10¹⁷ to 10²¹ per cm³ that give the coefficient the carriers' own sign, and leave the Fermi level within 0.5 eV of the gap. At 300 K it is still rising at one of those limits. At 300 K its coefficient is under 100 μV/K in size, so the carriers' own conduction of heat would leave a poor thermoelectric.", "The remaining notes are on the crystal's structure and ground state.", "Learned potentials relaxed some other structures of this formula and put them higher, and DFT didn't calculate them, so one may still be lower."]}, "run_times": {"this_property": ["r²SCAN single point, 2 runs (6 atoms): 5 s (80 k-points) and 7 s (252 k-points) on 4 vCPUs (AMD EPYC).", "r²SCAN single point with band energies, 2 runs (6 atoms, 80 k-points): 5 s (bands at 18 k-points) and 9 s (bands at 69 k-points) on 4 vCPUs (AMD EPYC).", "r²SCAN+SOC single point with band energies, 3 runs (6 atoms, 80 k-points): from 12 s (bands at 37 k-points) to 22 s (bands at 120 k-points) on 16 vCPUs (Intel Xeon), summing to 46 s.", "r²SCAN+SOC single point with band energies, 2 runs (6 atoms, 80 k-points): 13 s (bands at 4 k-points) and 18 s (bands at 10 k-points) on 4 vCPUs (Intel Xeon).", "Gaussian-process model of a hybrid's correction to the bands, 4 runs: 1 to 2 s each on 4 vCPUs (AMD EPYC), summing to 5 s.", "HSE06+SOC single point with band energies, 3 runs (6 atoms, 36 k-points, light settings): from 83 s to 2.2 min (both of those: bands at 16 k-points) on 16 vCPUs (Intel Xeon), summing to 5.7 min.", "BoltzTraP2, band interpolation and Boltzmann transport (6 atoms, 5 bands, 183 irreducible k-points): 4 s on 4 vCPUs (AMD EPYC).", "BoltzTraP2, band interpolation and search for valleys (6 atoms, 5 bands, 183 irreducible k-points): 3 s on 4 vCPUs (AMD EPYC).", "Together these used 1.8 vCPU-hours."]}}